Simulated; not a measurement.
{"formula": "TaW", "space_group": "Pm-3m", "property": "dilute substitutional solute", "of": {"solute": "Ga"}, "method": {"name": "r²SCAN supercell, relaxed in a fixed cell and corrected for its strain", "program": "dft", "known_error": "In pure non-magnetic metals, plain r²SCAN missed 22 measured heats of solution by 0.13 eV on average and up to 0.5, 32 changes of volume by 0.6 Å³ and up to 3.8, with transition metals' the worst, and 18 bindings with a vacancy by 0.07 eV and up to 0.2, and all three heats at saturation were 0.3 to 0.7 eV too high; no compound was checked."}, "notes": ["One atom of Ga took the place of one of W or Ta in a supercell of 54 atoms that repeats every 9.7 Å, and the atoms were relaxed in the fixed cell. Each of two unlike sites was calculated.", "The values leave out spin–orbit coupling."], "structure": {"cell": {"a": 3.227}, "sites": [["Ta", "1a", 0, 0, 0], ["W", "1b", 0.5, 0.5, 0.5]], "relaxed_in": "r²SCAN", "starting_structure": "a calculated one from the Open Quantum Materials Database"}, "values": {"replaces": "W", "heat_of_solution_from_its_element_eV": -0.34, "chemical_potential_of_the_replaced_atom_for_that_heat_from_its_element_eV": -0.18, "heat_of_solution_at_saturation_eV": 0.53, "change_of_volume_Å3_per_solute_atom": -0.1, "strongest_binding_with_a_neighbouring_vacancy_that_is_not_rare_at_that_chemical_potential_eV": 0.18, "that_vacancy_is_of": "W"}, "ground_state": {"method": "r²SCAN", "program": "dft", "energy_above_hull_meV_per_atom": 9, "magnetic_order": "none"}, "notes_on_the_results": {"notes": ["Its heat of solution on W is −0.34 eV, counted from α-Ga (space group Cmce), so dissolving it gives off heat. That is for the growth of the host that favours the solute most, with a chemical potential, counted from the element at 0 K, of −0.18 eV for W, in equilibrium with solid Ta₂W from Alexandria and solid Ta₄W₅ (structure by analogy). The heat would be 1.06 eV on Ta, in the growth that favours each. At saturation the heat on W is 0.53 eV, with chemical potentials, counted from the elements at 0 K, of −0.87 eV for Ga and −0.18 eV for W, in equilibrium with solid Ta₂W from Alexandria and solid Ta₂Ga from OQMD. That heat depends on how stable solid Ta₂W and solid Ta₂Ga really are, for which only a predicted structure was used. The higher the heat at saturation, the less dissolves.", "With the Ga on W, relaxing moves the nearest atoms: 8 Ta by 0.01 Å outwards; 6 W by 0.02 Å inwards. The Ga stays on the site, and as nearest neighbours has 8 Ta at 2.81 Å and 6 W at 3.21 Å. By the cell's stress and the host's bulk modulus, each atom of Ga would hardly change the crystal's volume, by −0.1 Å³. This state has no moments, and no run started with one on the solute.", "On Ta the Ga would change the volume by −2.1 Å³, and has 8 W at 2.79 Å and 6 Ta at 3.20 Å.", "Its binding energy with a vacancy of W at 3.23 Å is 0.18 eV, so they attract. There the Ga, which is on W, moves 0.03 Å away from the empty site. With other neighbours it is 0.56 eV for Ta at 2.79 Å. Each is counted from the solute and the vacancy in cells of their own, with every cell corrected for its strain. A lone vacancy takes 3.03 eV on W and 5.02 eV on Ta, in the growth for which the heat of solution is given. A kind that takes over 0.3 eV more than the cheapest is rare, and its binding doesn't count.", "No site between the atoms was calculated. Each cell was relaxed again after the Ga, or a lone vacancy's neighbour, had been pushed 0.3 Å off its place, so that no symmetry could hold it. That gained no more than 0.02 eV. A lower form may still have been missed. Zero-point motion and the entropy of vibrations are left out.", "The remaining notes are on the crystal's structure and ground state.", "The crystal lies 9 meV per atom above another structure of this formula, one from OQMD in space group Imma."]}, "run_times": {"this_property": ["Choice of a supercell: 4 s on 16 vCPUs (AMD EPYC).", "r²SCAN single point, 3 runs (2 atoms, 6,912 k-points): 8 to 10 s each on 4 vCPUs (Intel Xeon), summing to 28 s.", "r²SCAN single point, 12 runs: from 24 s (53 atoms, 3×3×3 k-mesh, spin-polarised) to 2.7 min (53 atoms, 256 k-points) on 16 vCPUs (Intel Xeon), summing to 14 min.", "r²SCAN relaxation in a fixed cell, 18 runs (3×3×3 k-mesh): from 8 s (54 atoms, 3 steps) to 2.9 min (53 atoms, 5 steps) on 16 vCPUs, summing to 20 min.", "Together these used 8.9 vCPU-hours.", "Its runs, timed or not, include those on the perfect crystal, but not any shared ones behind its elements' energies and its competing phases."]}}